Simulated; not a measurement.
{"formula": "KCr(C2O4)2·2H2O", "space_group": "C2/m", "property": "orbital make-up of the electronic states", "method": {"name": "r²SCAN+U (U = 1 eV on Cr), with Löwdin's projections of the states", "program": "our DFT code", "known_error": "In our tests on eleven compounds of Cr to Ni, VASP's U, which acts on other orbitals than our DFT code's, gave the d states 1 to 9 points more of the valence edge, in one made the lowest empty state another band's, and moved the d states' centre up by up to 0.4 eV and the anion's p down by up to 0.6 in the five where those were compared, while another choice of orbitals often changes a share by 10 to 60% of itself."}, "notes": ["Our DFT code projects the states on free atoms' orbitals, made orthogonal by Löwdin's method, and our own script averages over energy, so counts and shares are approximate.", "A shell's centre is the mean energy of the middle 80% of its filled states, over all its element's atoms, and its marks are the means around their 10% and 90% points. Its count includes its share of the bonds, so a formally empty shell has one too.", "Energies are from the valence-band top, and states are counted down to −12 eV, or −17 for K 3p. A shell may have gaps between its marks, so its centre is a mean and needn't be a level. Weight in a distant band can pull a mark far out, and the centre too.", "The U lowers the filled states of the shell that it acts on and raises the empty ones, so these figures depend on its size.", "The shares of the highest filled and the lowest empty state are means over any states that are degenerate with them. Those within 0.3 eV can differ, since a flatter band nearby can outweigh that state.", "The rest of the states lies in shells that aren't named, such as most elements' outer s, or in no orbital, as between the atoms. Most metals' empty p shells aren't projected on, so their neighbours' counts and shares take in part of that weight.", "The remaining notes are on the crystal's structure and ground state.", "In our tests on oxides, the gap in r²SCAN with a U missed measured ones by 0.5 eV on average, and was about as often too wide as too narrow.", "r²SCAN+U can choose the wrong magnetic order, or give one to a crystal that really has none."], "caution": "Some of these results are doubtful; see the notes after them.", "values": {"filled_shells": {"K 3p": {"electrons_per_atom": 6.0, "centre_eV": -11.13, "lower_mark_eV": -11.2, "upper_mark_eV": -11.0}, "Cr 3d": {"electrons_per_atom": 4.1, "centre_eV": -2.15, "lower_mark_eV": -6.4, "upper_mark_eV": -0.3}, "H 1s": {"electrons_per_atom": 0.4, "centre_eV": -7.86, "lower_mark_eV": -9.3, "upper_mark_eV": -4.5}, "C 2p": {"electrons_per_atom": 1.9, "centre_eV": -6.5, "lower_mark_eV": -11.0, "upper_mark_eV": -2.8}, "O 2p": {"electrons_per_atom": 4.8, "centre_eV": -3.86, "lower_mark_eV": -7.8, "upper_mark_eV": -0.9}}, "shares_within_0.3_eV_of_the_valence_band_top_percent": {"O 2p": 62, "Cr 3d": 27, "C 2p": 5, "H 1s": 1, "the rest": 5}, "shares_within_0.3_eV_of_the_conduction_band_bottom_percent": {"O 2p": 43, "C 2p": 41, "Cr 3d": 10, "the rest": 5}, "shares_of_the_highest_filled_state_percent": {"O 2p": 65, "Cr 3d": 24, "C 2p": 6, "the rest": 5}, "shares_of_the_lowest_empty_state_percent": {"C 2p": 44, "O 2p": 40, "Cr 3d": 13, "the rest": 3}, "other_spins_edge_below_the_valence_band_top_eV": 0.29, "other_spins_edge_above_the_conduction_band_bottom_eV": 0.07, "top_and_bottom_have_opposite_spins": true}, "structure": {"cell": {"a": 6.593, "b": 7.164, "c": 9.932, "beta": 91.36}, "sites": [["K", "2a", 0, 0, 0], ["Cr", "2d", 0, 0.5, 0.5], ["H", "8j", 0.1503, 0.1129, 0.4013], ["C", "8j", 0.1298, 0.3915, 0.2466], ["O", "4i", 0.2085, 0, 0.4449], ["O", "8j", 0.0624, 0.3194, 0.3574], ["O", "8j", 0.1907, 0.3032, 0.1512]], "relaxed_in": "r²SCAN+U (U = 1 eV on Cr)", "starting_structure": "a measured one from the Crystallography Open Database"}, "ground_state": {"method": "r²SCAN+U", "program": "our DFT code", "energy_above_hull_meV_per_atom": 54, "magnetic_order": "ferromagnetic", "kind_of_order_is_decided_in_this_method": false}, "notes_on_the_results": {"notes": ["What a shell has below the lowest energy that is counted, as in the 2s bands of N, O and F, is left out, so its count can be short. That limit may run through a band here, so the marks and centres of C 2p may depend on it.", "The highest energy at which K 3p holds most of the states is −11.03 eV, with no empty range between that and the next filled states.", "The remaining notes are on the crystal's structure and ground state.", "The magnetic order is undecided, since the lowest states are too close to rank with confidence.", "The gap depends on the order: in r²SCAN+U and on the same k-points, another state, with opposed spins and no net moment, has a gap that is 0.08 eV wider."]}, "run_times": {"this_property": ["Our DFT code, r²SCAN+U single point with density of states (20 atoms, 75 k-points, 864-point k-mesh for the density of states, spin-polarised): 46 s on 16 vCPUs (AMD EPYC)."]}}